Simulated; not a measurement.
{"formula": "Zr2NbGa2", "space_group": "P4/mbm", "property": "magnetic ground state among collinear orders", "method": {"name": "r²SCAN", "program": "our DFT code", "known_error": "On metals with no moment on V to Ni or in an f shell in our tests, it told rightly whether a magnet has a net moment or is an antiferromagnet in 4 of 7, gave moments to 7 of 18 that have no magnetic order, and made weak magnets' moments several times too large. Its competing phases and elements may have used any of our builds. Put on one zero, their energies agreed within 0.13 meV per atom in nine of ten, but about one magnetic run in fifty ended in another state."}, "notes": ["The moments are spins alone, and a site's is that within a sphere whose radius is about 0.4 of its atom's shortest bond.", "r²SCAN can give a metal moments that are too large, or that the real one lacks, and can choose the wrong order."], "caution": "Some of these results are doubtful; see the notes after them.", "values": {"magnetic_order": "antiferromagnetic", "kind_of_order_is_decided_in_this_method": true, "net_moment_μB_per_formula_unit": 0.0, "site_moments_μB": {"Nb": [0.67, -0.67]}, "list_of_orders": [{"order": "the ground state's order (spins opposed in all of the Nb–Nb pairs at 3.70 Å and none at 5.05 Å)", "energy_meV_per_magnetic_atom": -17.3}, {"order": "spins opposed in all of the Nb–Nb pairs at 3.70 Å and all at 5.05 Å (0.4 μB on Nb)", "energy_meV_per_magnetic_atom": -3.1}, {"order": "parallel spins (0.2 μB on Nb)", "energy_meV_per_magnetic_atom": -2.1}, {"order": "no moments", "energy_meV_per_magnetic_atom": 0}]}, "structure": {"cell": {"a": 7.15, "c": 3.702}, "sites": [["Zr", "4g", 0.1774, 0.6774, 0], ["Nb", "2b", 0, 0, 0.5], ["Ga", "4h", 0.3753, 0.8753, 0.5]], "relaxed_in": "r²SCAN", "starting_structure": "a calculated one from the Alexandria database"}, "ground_state": {"method": "r²SCAN", "program": "our DFT code", "energy_above_hull_meV_per_atom": 50}, "repeats": [{"of": "relaxation and ground state", "report": ["VASP relaxed Zr₂NbGa₂ again in r²SCAN, from our DFT code's structure but with its own starting spins, with VASP's own PAW files and energies of the elements. Our DFT code's values are in brackets.", "It has space group P4/mbm, with a = 7.150 Å (7.150 Å), c = 3.703 Å (3.702 Å), and no atom shifted by more than 0.003 Å within the cell.", "Formation energy: −0.556 eV per atom (−0.554).", "Volume: 18.93 Å³ per atom (18.93).", "Gap: 0.00 eV (0.00).", "Net moment: 0.00 μB per formula unit (0.00).", "Largest site moment: 0.66 μB (0.67).", "Magnetism: antiferromagnetic, with no net moment. Spins are opposed in all of the Nb–Nb pairs at 3.70 Å and in none at 5.06 Å. The spins form alternating (001) layers, 3.7 Å apart. The moments within atomic spheres, whose radii are about 0.4 of each atom's shortest bond and so grow with it, are Nb ±0.66 μB.", "This is the lowest state found from ten collinear starts. On the structure relaxed from parallel spins, rougher runs with fewer k-points give the states these energies in meV per Nb, by the share of Nb–Nb pairs that are opposed: this order (all at 3.70 Å and none at 5.04 Å), −14.8; all at 3.70 Å and half at 5.04 Å (0.4 μB on Nb), −2.5; all at 3.70 Å and all at 5.04 Å (0.4 μB on Nb), −0.8; no moments, −0.1; parallel (0.3 μB on Nb), 0. With each relaxed and with the full k-points, this state lies 11.9 meV per Nb below the state without moments."], "run_times": {"this_calculation": ["VASP, r²SCAN single point, 9 runs (10 atoms, light settings): from 4.3 min (24 k-points, spin-polarised) to 42 min (160 k-points, spin-polarised) on 4 vCPUs (AMD EPYC), summing to 2.1 h.", "VASP, r²SCAN single point, 13 runs (spin-polarised): from 8.3 min (10 atoms, 224 k-points) to 55 min (20 atoms, 80 k-points, light settings) on 16 vCPUs, summing to 5.1 h.", "The learned potential PET-OMat, finite-difference Hessian to precondition DFT's relaxation, 3 runs: from 7 s (10 atoms) to 9 s (20 atoms) on 4 vCPUs (AMD EPYC), summing to 24 s.", "VASP, r²SCAN relaxation, 3 runs (spin-polarised): from 10 min (10 atoms, 108 k-points, 4 steps) to 1.9 h (20 atoms, 54 k-points, 6 steps) on 16 vCPUs (AMD EPYC), summing to 2.2 h.", "VASP, r²SCAN single point with band energies (20 atoms, 128 k-points, bands at 42 k-points, spin-polarised): 49 min on 16 vCPUs (Intel Xeon).", "Together these used 139 vCPU-hours."]}}], "notes_on_the_results": {"notes": ["By their coarse meshes of k-points, the list's energies can be several meV off.", "Spins are opposed in all of the Nb–Nb pairs at 3.70 Å and in none at 5.06 Å. The spins form alternating (001) layers, 3.7 Å apart.", "This is the lowest state found from 11 collinear starts. The list's distances and energies, per Nb, are from rougher runs with fewer k-points, on the structure relaxed from parallel spins. With the two compared states relaxed and with the full k-points, this state lies 14.1 meV per Nb below the state without moments."]}}